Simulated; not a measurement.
{"formula": "K3TlPa2Te6", "space_group": "C2/m", "property": "Bader charges", "method": {"name": "r²SCAN+rVV10, with Bader's analysis of the density", "program": "our DFT code", "known_error": "In our tests on over 100 crystals, our DFT code's and VASP's mean charges of an element differed by 0.01 e in the median, and by about 0.3 e at most, in perchlorates, where our DFT code's match a calculation with all the electrons."}, "notes": ["Sites are numbered by element in the order of the structure's list, and are given only where an element's atoms differ by 0.05 e or more.", "A Bader charge is not an oxidation state: in a salt it's usually smaller, and in an alloy it also counts how the atoms share the space.", "Our own script averages the atoms' charges, and gives any maximum of the density on a bond between two like atoms of a non-metal or metalloid to those atoms.", "The values leave out spin–orbit coupling.", "The remaining notes are on the crystal's structure and ground state.", "Few compounds of Pa have been made, so a missing competing phase is likelier than usual.", "A partly filled 5f shell has several states in r²SCAN, and a calculation can end in one that is up to 0.1 eV per atom above the lowest, with another gap and another ranking of the magnetic orders.", "With moments on an open 5f shell, the gap in r²SCAN+rVV10 was typically one to two thirds of HSE06's in our tests, both without spin–orbit coupling, which may narrow them.", "With spin–orbit coupling a gap in r²SCAN+rVV10 is usually too narrow, so it needn't be nearer the real one than the gap without.", "r²SCAN+rVV10 can choose the wrong magnetic order, or give one to a crystal that really has none."], "caution": "The crystal's structure or ground state is in some doubt; see the notes after the results.", "values": {"mean_charges_e": {"K": 0.8, "Tl": 0.43, "Pa": 1.91, "Te": -1.11}, "charges_of_unlike_sites_e": {"Te1": -1.12, "Te2": -1.15, "Te3": -1.05}, "mean_basin_volumes_Å3": {"K": 22.9, "Tl": 32.6, "Pa": 24.1, "Te": 50.4}}, "structure": {"cell": {"a": 20.693, "b": 4.591, "c": 9.804, "beta": 104.02}, "sites": [["K", "2a", 0, 0, 0], ["K", "4i", 0.3462, 0, 0.6619], ["Tl", "2c", 0, 0, 0.5], ["Pa", "4i", 0.3344, 0, 0.1672], ["Te", "4i", 0.173, 0, 0.6245], ["Te", "4i", 0.1756, 0, 0.0618], ["Te", "4i", 0.4805, 0, 0.2409]], "relaxed_in": "r²SCAN+rVV10", "starting_structure": "a calculated one from the Alexandria database"}, "ground_state": {"method": "r²SCAN+rVV10", "program": "our DFT code", "energy_above_hull_meV_per_atom": 30, "magnetic_order": "antiferromagnetic"}, "notes_on_the_results": {"notes": ["The remaining notes are on the crystal's structure and ground state.", "The ground state's moments on protactinium are the spins alone, without the orbital moments that spin–orbit coupling brings. The real moments on protactinium, and their order, may be quite different, or they may vanish.", "The ground state's band edges weren't searched for again with spin–orbit coupling, so its gap with that may be too wide."]}, "run_times": {"this_property": ["Our DFT code, r²SCAN+rVV10 single point with Bader charges (24 atoms, 48 k-points, spin-polarised): 9.1 min on 32 vCPUs (AMD EPYC)."]}}